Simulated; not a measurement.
{"formula": "MgPdZn", "space_group": "Imma", "property": "Bader charges", "method": {"name": "r²SCAN, with Bader's analysis of the density", "program": "our DFT code", "known_error": "In our tests on over 100 crystals, our DFT code's and VASP's mean charges of an element differed by 0.01 e in the median, and by about 0.3 e at most, in perchlorates, where our DFT code's match a calculation with all the electrons."}, "notes": ["A Bader charge is not an oxidation state: in a salt it's usually smaller, and in an alloy it also counts how the atoms share the space.", "Our own script averages the atoms' charges, and gives any maximum of the density on a bond between two like atoms of a non-metal or metalloid to those atoms.", "Electrons between the atoms, as in an electride, count as an atom's unless the density has a maximum there."], "structure": {"cell": {"a": 4.97, "b": 5.517, "c": 7.051}, "sites": [["Mg", "4e", 0, 0.25, 0.6312], ["Pd", "4a", 0, 0, 0], ["Zn", "4c", 0.25, 0.25, 0.25]], "relaxed_in": "r²SCAN", "starting_structure": "a calculated one from the Alexandria database"}, "values": {"mean_charges_e": {"Mg": 1.56, "Pd": -1.4, "Zn": -0.16}, "mean_basin_volumes_Å3": {"Mg": 6.6, "Pd": 25.4, "Zn": 16.4}}, "ground_state": {"method": "r²SCAN", "program": "our DFT code", "energy_above_hull_meV_per_atom": 11, "magnetic_order": "none"}, "run_times": {"this_property": ["Our DFT code, r²SCAN single point with Bader charges (6 atoms, 10×10×10 k-mesh): 19 s on 4 vCPUs (AMD EPYC)."]}}